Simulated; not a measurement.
{"formula": "Mg4Ni3Pd", "space_group": "R-3m", "property": "electric field gradients and quadrupole couplings", "method": {"name": "r²SCAN", "program": "our DFT code", "known_error": "In our tests on 74 crystals, none a known magnet or with a U, 83 quadrupole couplings lay typically 10% from the measured ones, but small ones can be far off, and in four salts with nearly degenerate d orbitals Fe's Mössbauer splittings were mostly 1.6 to 3 times too large."}, "notes": ["The gradients are for atoms at rest. Vzz is the tensor's principal value of largest size. A coupling is the size of eQVzz/h, for the isotope's tabulated quadrupole moment Q (Stone, IAEA, INDC(NDS)-0833, 2021). A site's number counts its element's sites in the structure's order.", "The gradient at Pd is what is left of large parts that cancel. In our repeats of gradients over 0.3 × 10²¹ V/m² that passed our other checks, our DFT code's and VASP's sizes differed by over a quarter at 3 of 36 sites of Pd and 12 of 55 of Pt.", "The gradients are those of the magnetic state, whose order, uneven filling of the orbitals or slight distortion can give a site a gradient or an asymmetry that the structure's symmetry forbids. Where it makes a site's atoms differ, the largest is given. An NQR line leaves out the hyperfine field of that order, which would split it."], "caution": "Some of these results are doubtful; see the notes after them.", "structure": {"cell": {"a": 4.319, "c": 21.179}, "sites": [["Mg", "6c", 0, 0, 0.1231], ["Mg", "6c", 0, 0, 0.3734], ["Ni", "3a", 0, 0, 0], ["Ni", "6c", 0, 0, 0.2507], ["Pd", "3b", 0, 0, 0.5]], "relaxed_in": "r²SCAN", "starting_structure": "a calculated one from the Alexandria database"}, "values": {"sites": {"Mg1": {"Vzz_1e21_V_per_m2": 0.11, "asymmetry": 0.0, "Vzz_axis": "along c (towards a neighbouring Ni)", "isotope": "25Mg", "quadrupole_coupling_size_MHz": 0.535, "highest_NQR_line_MHz": 0.161}, "Mg2": {"Vzz_1e21_V_per_m2": -0.11, "asymmetry": 0.0, "Vzz_axis": "along c (along its bonds to Ni and Pd)", "isotope": "25Mg", "quadrupole_coupling_size_MHz": 0.52, "highest_NQR_line_MHz": 0.156}, "Ni1": {"Vzz_1e21_V_per_m2": 0.23, "asymmetry": 0.0, "isotope": "61Ni", "quadrupole_coupling_size_MHz": 0.894, "highest_NQR_line_MHz": 0.447}, "Ni2": {"Vzz_1e21_V_per_m2": -0.03}, "Pd": {"Vzz_1e21_V_per_m2": -0.46, "asymmetry": 0.0, "isotope": "105Pd", "quadrupole_coupling_size_MHz": 7.33, "highest_NQR_line_MHz": 2.2}}}, "ground_state": {"method": "r²SCAN", "program": "our DFT code", "energy_above_hull_meV_per_atom": 64, "magnetic_order": "ferromagnetic"}, "notes_on_the_results": {"notes": ["The gradient at Ni1 and Ni2 is less sure than the known error says. In our repeats of gradients over 0.3 × 10²¹ V/m² that passed our other checks, our DFT code's and VASP's sizes differed by over a quarter at 17 of 48 sites of Ni and 12 of 44 of Ir, against 4% of all others.", "At Ni1, Ni2 and Pd, a coarser mesh of k-points may change the gradient by up to a quarter, or by 0.04 × 10²¹ V/m² where it is small.", "At Ni2 the asymmetry comes out as 0.00, and 61Ni's coupling and highest NQR line as 0.123 and 0.061 MHz. Only Vzz is given as a value, and it shows only that the gradient is near zero, since in a metal so small a one may be mostly the k-mesh's noise.", "The remaining notes are on the crystal's structure and ground state.", "DFT often gives a metal weak moments that the real one lacks, so this one's may not be real."]}, "run_times": {"this_property": ["Our DFT code, r²SCAN single point with electric field gradients, 2 runs (8 atoms, spin-polarised): 50 s (1,728 k-points) and 75 s (4,000 k-points) on 16 vCPUs (AMD EPYC)."]}}